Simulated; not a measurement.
{"material": "amorphous Ga₃₂Sn₃₀Zn₂₁Zr₁₇ oxide", "nominal_atomic_percent": {"Ga": 12.17, "O": 61.98, "Sn": 11.41, "Zn": 7.98, "Zr": 6.46}, "how_its_cells_were_made": "The learned potential PET-MAD-S 1.6 cooled 6 melts of about 100 atoms (starting temperature 3100 to 3800 K) at 68 to 84 K/ps, with its pressure corrected to DFT's, to 45% of their starting temperature, and then to 300 K in a few ps. VASP, in r²SCAN+rVV10 without spin, then relaxed each glass's atoms and volume at 0 K. Springs kept the hot anions from pairing. So fast a quench leaves more disorder than a real glass has, and the composition may really crystallise or unmix.", "cell": "Number 6 of 6. One cell's values scatter about the glass's.", "atoms_in_the_cell": {"Ga": 12, "O": 62, "Sn": 11, "Zn": 8, "Zr": 7}, "structure": {"method": "A learned potential's quench, last relaxed in r²SCAN+rVV10 by our DFT code.", "cubic_cell_side_angstrom": 10.641, "positions_angstrom": {"Ga": [[4.24, 8.28, 6.85], [9.77, 8.17, 7.55], [1.7, 5.74, 2.54], [8.02, 9.7, 5.18], [9.64, 2.12, 4.36], [3.15, 8.77, 0.59], [10.06, 10.43, 9.77], [4.54, 0.06, 8.81], [6.6, 3.69, 7.08], [2.91, 3.08, 1.8], [6.63, 8.24, 9.18], [8.94, 5.29, 2.47]], "O": [[9.67, 5.86, 9.77], [10.6, 8.67, 9.09], [7.25, 5.26, 1.5], [6.9, 8.35, 5.69], [6.43, 5.5, 5.88], [6.98, 3.19, 10.39], [3.18, 10.08, 9.88], [9.27, 3.4, 5.89], [4.3, 7.87, 5.04], [1.53, 2.9, 0.48], [5.38, 7.41, 8.05], [2.76, 7.36, 7.57], [6.31, 10.22, 1.26], [10.17, 3.36, 8.72], [9.37, 3.99, 0.95], [4.14, 4.33, 1.13], [7.2, 7.44, 0.08], [8.62, 3.51, 3.33], [8.5, 9.02, 3.5], [5.42, 1.57, 9.36], [8.86, 0.09, 8.29], [0.05, 5.7, 3.44], [9.75, 9.04, 5.88], [6.29, 2.19, 2.41], [8.74, 1.24, 10.63], [8.76, 1.01, 2.69], [0.3, 1.35, 5.83], [0.52, 1.6, 3.26], [3.76, 1.69, 0.72], [10.31, 6.61, 6.61], [2.51, 10.24, 4.88], [6.03, 7.65, 2.6], [7.62, 2.23, 7.64], [8.21, 6.25, 4.12], [4.28, 10.09, 7.12], [3.73, 2.1, 3.24], [0.52, 9.2, 3.37], [5.23, 5.32, 3.45], [4.27, 7.45, 0.1], [6.05, 3.11, 5.28], [3.03, 4.65, 9.21], [3.35, 2.34, 5.74], [9.32, 7.14, 1.92], [1.18, 4.49, 7.04], [8.32, 0.87, 5.3], [3.14, 2.0, 8.67], [9.35, 9.4, 0.73], [1.43, 8.33, 0.85], [3.08, 6.96, 2.58], [3.53, 9.74, 2.18], [0.59, 0.9, 8.72], [1.42, 7.49, 4.81], [8.12, 7.83, 8.19], [3.41, 5.06, 5.83], [6.27, 9.97, 9.1], [5.5, 0.13, 4.14], [1.06, 5.73, 0.77], [4.99, 3.79, 7.88], [5.66, 5.36, 10.03], [2.41, 4.18, 3.25], [7.77, 4.93, 8.07], [0.72, 0.25, 0.56]], "Sn": [[8.02, 2.5, 1.48], [6.11, 6.92, 4.45], [7.32, 1.1, 9.26], [2.07, 1.17, 10.1], [2.83, 8.59, 3.73], [1.75, 6.23, 6.29], [0.28, 4.24, 10.34], [10.38, 10.62, 2.22], [7.71, 5.16, 10.13], [4.92, 0.66, 2.23], [4.25, 3.84, 4.42]], "Zn": [[0.66, 10.12, 5.4], [7.13, 6.66, 7.14], [2.02, 1.66, 4.45], [3.92, 6.39, 9.08], [7.85, 4.42, 4.9], [9.75, 4.82, 7.34], [4.22, 0.51, 5.53], [6.78, 1.6, 4.31]], "Zr": [[10.47, 7.52, 0.24], [7.53, 8.75, 1.67], [9.95, 7.51, 4.09], [5.23, 6.07, 1.4], [4.74, 3.44, 9.96], [2.97, 3.59, 7.42], [9.74, 1.8, 7.41]]}}, "density": {"method": "The volume that VASP's r²SCAN+rVV10 gave after the learned potential's quench.", "known_error": "It was 4% from the measured density (root mean square) in 45 oxide glasses and dense films.", "g_per_cm3": 5.92}, "thermal_conductivity": {"method": "Calculated by the harmonic theory of Allen and Feldman, in r²SCAN+rVV10 without spin, by our plane-wave PAW DFT code. That relaxed the cell's atoms again at its volume, to 0.003 eV/Å, and found its force constants by perturbation theory, at 500 eV and Γ. They were interpolated to 4×4×4 wavevectors, with the long-ranged forces of the Born charges. A mode's diffusivity sums its couplings to the others by the heat flux, and we gave that sum's delta function a Gaussian's standard deviation of 1.1 meV, which is four spacings of the lower half of the modes. The modes have Bose–Einstein statistics, and the structure is frozen at every temperature. Anharmonicity, the long free paths of sound waves, any electrons' heat and a film's interfaces are left out.", "known_error": "It usually reads low, and it failed its check on films. For about 55 bulk oxide glasses at room temperature, it gave a median 0.8 of the measured value, and 0.65 to 1.1 for eight in ten. About a quarter of those were measured as diffusivities, which we multiplied by our own heat capacities. For 19 oxide and nitride films the median was 0.8 too, but that range was 0.5 to 1.6, and it predicted the changes between one laboratory's films no better than assuming none. In–Zn and In–Ga–Zn oxides read 0.45 to 0.75, and no oxide of Hf or Zr could be checked. Other temperatures are nearly unchecked, and the cold values can be much lower still, as Si₃N₄'s was at 100 K.", "cautions": ["Some of these results are doubtful; see the notes after them."], "at_300_k_w_per_m_k": 0.918, "along_x_y_and_z_at_300_k_w_per_m_k": [0.864, 0.909, 0.981], "by_temperature_w_per_m_k": {"100 K": 0.487, "150 K": 0.658, "200 K": 0.777, "250 K": 0.86, "300 K": 0.918, "400 K": 0.989, "500 K": 1.03, "600 K": 1.05}, "notes_on_the_results": {"cautions": ["In this cell, some interpolated modes away from Γ are imaginary, and are left out.", "In this cell, halving or doubling the Gaussian changes the value at 100 K by 11%."]}}, "dielectric_response": {"method": "Perturbation theory in r²SCAN+rVV10 by our DFT code, on a shifted 2×2×2 mesh, with the ions' part from the harmonic modes at Γ. One soft mode can dominate that part in a cell.", "known_error": "These weren't themselves checked against measurements. In 356 oxide cells both constants were a median 2% above those of a method in VASP, whose static constant erred by about 25% against measured oxides. That one was 1.6 to 1.8 times too high for five of nine films with much La or Zr, and only 0.4 to 0.6 of the four highest measured constants, those of Nb₂O₅, SrTa₂O₆, LaLuO₃ and a bismuth borate.", "electronic_dielectric_constant": 4.18, "static_dielectric_constant": 18.9, "mean_born_charges_e": {"Ga": 3.1, "O": -2.17, "Sn": 4.13, "Zn": 2.18, "Zr": 4.87}}, "run_times": ["r²SCAN+rVV10 relaxation, perturbation theory with a field and Allen–Feldman sums in our DFT code (100 atoms): 562 s on 16 vCPUs (AMD EPYC)."]}